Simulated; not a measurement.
{"formula": "BaFeF4", "space_group": "Cmc2_1", "property": "magnetic ground state among collinear orders", "method": {"name": "r²SCAN+U (U = 2.5 eV on Fe)", "program": "dft", "known_error": "On oxides and halides with a U in our tests, it told rightly whether a magnet has a net moment or is an antiferromagnet in 158 of 184, missed measured ordered moments by 0.3 μB on average, and gave an order to 10 of 11 that really have none."}, "notes": ["The moments are spins alone, and a site's is that within a sphere whose radius is about 0.4 of its atom's shortest bond.", "A label such as F2 counts that element's sites, in the structure's order.", "In our tests on five chlorides and bromides, the gap in r²SCAN with a U was up to 1.5 eV too narrow. We have tested no fluoride, whose gap may be several eV too narrow."], "caution": "Some of these results are doubtful; see the notes after them.", "values": {"magnetic_order": "antiferromagnetic", "kind_of_order_is_decided_in_this_method": true, "net_moment_μB_per_formula_unit": 0.0, "site_moments_μB": {"Fe": [3.42, -3.42], "F2": [0.04, -0.04], "F3": [0.03, -0.03]}, "list_of_orders": [{"order": "the ground state's order (spins opposed in all of the Fe–Fe pairs at 3.87 Å, all at 4.29 Å and half at 6.02 Å)", "energy_meV_per_magnetic_atom": -18.7}, {"order": "spins opposed in half of the Fe–Fe pairs at 3.87 Å, all at 4.29 Å and half at 6.02 Å", "energy_meV_per_magnetic_atom": -15.4}, {"order": "spins opposed in none of the Fe–Fe pairs at 3.87 Å, all at 4.29 Å and half at 6.02 Å", "energy_meV_per_magnetic_atom": -12.1}, {"order": "spins opposed in all of the Fe–Fe pairs at 3.87 Å, none at 4.29 Å and all at 6.02 Å", "energy_meV_per_magnetic_atom": -7.0}, {"order": "parallel spins", "energy_meV_per_magnetic_atom": 0}]}, "structure": {"cell": {"a": 4.293, "b": 14.907, "c": 5.719}, "sites": [["Ba", "4a", 0, 0.1509, 0], ["Fe", "4a", 0, 0.4124, 0.035], ["F", "4a", 0, 0.0826, 0.5392], ["F", "4a", 0, 0.302, 0.2385], ["F", "4a", 0, 0.3248, 0.7627], ["F", "4a", 0, 0.4677, 0.3867]], "relaxed_in": "r²SCAN+U (U = 2.5 eV on Fe)", "starting_structure": "a measured one from the Crystallography Open Database"}, "measured": ["The measured magnetic order is antiferromagnetic, at low temperature (quoted by Cox et al., Journal of Applied Physics, 1970).", "A real order can be non-collinear, or repeat over a longer distance than any of the few arrangements that are calculated."], "ground_state": {"method": "r²SCAN+U", "program": "dft", "energy_above_hull_meV_per_atom": 0}, "notes_on_the_results": {"notes": ["By their coarse meshes of k-points, the list's energies can be several meV off.", "Spins are opposed in all of the Fe–Fe pairs at 3.87 Å and in all at 4.29 Å. The spins form alternating (112) layers, 2.4 Å apart. The pairs that F bridges at over 140° are Fe–F–Fe at 4.29 Å (176°), all opposed.", "This is the lowest state found from nine collinear starts. The list's distances and energies, per Fe, are from rougher runs with fewer k-points, on the structure relaxed from parallel spins. With the full k-points, and relaxed only where that promised a gain, this state lies 18.7 meV per Fe below parallel spins. The list leaves out further states, from −6.8 up.", "The electrons with a U may settle in several states, and this is the lowest that a search found in this cell."]}}